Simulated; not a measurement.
{"formula": "Mg2ZnTe3", "space_group": "Cc", "property": "point defect", "of": {"defect": "Fe on Mg's site", "site": ["Mg", "4a", 0, 0.0841, 0]}, "method": {"name": "r²SCAN+rVV10 supercell at one k-point, searched from several starting structures in PBEsol, corrected for its size, and set against HSE06's band edges", "program": "VASP 6.6.1, with our DFT code for the band edges and the permittivity, and pydefect 0.10.1 for the correction", "known_error": "Twenty-nine levels of Ti to Cu, nearly all in tetrahedral semiconductors, were 0.2 eV from measured ones on average, but both in gaps of over 3.5 eV were 0.8 too high; formation energies were 0.5 eV off for Schottky and Frenkel pairs, nearly all in halides, and a like calculation of neutral oxygen vacancies was 0.8 eV off."}, "notes": ["An electron that might trap itself beside it wasn't sought. Only the nearest neighbours are listed, so longer bonds may be left out. HSE06 often makes so wide a gap too narrow, by a few tenths of an eV or, in the widest, by over 2 eV, so levels may lie further from one edge or both than is given, and one just inside the true gap may be missed. The edges' error also passes into the formation energies of charged states, and of those with a shallow or localised carrier.", "The remaining notes are on the crystal's structure and ground state.", "The gap in r²SCAN+rVV10 is typically 20 to 30% too narrow, by our tests.", "With spin–orbit coupling a gap in r²SCAN+rVV10 is usually too narrow, so it needn't be nearer the real one than the gap without."], "caution": "Some of these results are doubtful; see the notes after them.", "structure": {"cell": {"a": 7.737, "b": 13.444, "c": 7.714, "beta": 109.17}, "sites": [["Mg", "4a", 0, 0.0841, 0], ["Mg", "4a", 0.0006, 0.253, 0.5006], ["Zn", "4a", 0.0012, 0.4199, 0.0014], ["Te", "4a", 0.3633, 0.4159, 0.1189], ["Te", "4a", 0.3799, 0.2421, 0.6199], ["Te", "4a", 0.3824, 0.077, 0.1364]], "relaxed_in": "r²SCAN+rVV10", "starting_structure": "a calculated one from the Alexandria database"}, "values": {"host_band_gap_eV": 2.93, "stable_charges": [1, 0, -1], "further_charges_may_be_stable": true, "transition_levels": [{"charges": "+1/0", "above_valence_band_eV": 0.68, "below_conduction_band_eV": 2.25}, {"charges": "0/-1", "above_valence_band_eV": 2.16, "below_conduction_band_eV": 0.77}], "formation_energy_with_fermi_level_at_valence_band_top_eV": {"+1": -0.17, "0": 0.51, "-1": 2.67, "-2": 6.49}, "formation_energy_with_fermi_level_in_mid_gap_eV": 0.51, "growth_for_these_energies": {"favours_the_defect": "most", "chemical_potentials_from_elements_at_0_K_eV": {"Fe": 0.0, "Mg": -1.85}, "in_equilibrium_with": ["the phases into which the crystal would decompose, in its place", "solid MgTe from the Materials Project", "solid FeTe from the Materials Project"]}, "unpaired_electrons": {"+1": 5, "0": 4, "-1": 3}, "capture_of_a_carrier": {"charge_before": -1, "captures": "hole", "zero_phonon_line_eV": 2.16, "relaxation_energy_eV": 0.15, "mean_phonon_energy_meV": null, "huang_rhys_factor": null, "classical_barrier_to_nonradiative_capture_eV": null, "emission_peak_if_radiative_eV": 2.01, "emission_width_at_300_K_eV": 0.21}}, "ground_state": {"method": "r²SCAN+rVV10", "program": "our DFT code", "energy_above_hull_meV_per_atom": 14, "magnetic_order": "none"}, "notes_on_the_results": {"notes": ["Charges from +4 to −2 were calculated, in a supercell of 48 atoms whose images lie 11.8 Å apart. There, at one mean-value k-point, away from Γ, VASP relaxed 35 defect structures with PBEsol, and then, with r²SCAN+rVV10, the best at each charge that the defect held. A relaxation stops, often at its first step in the second functional, once it is predicted to gain under 4 meV more in the first or 8 meV in the second, and that gain is counted. One that runs out of steps may have up to 50 meV left. The size correction (after Kumagai and Oba) uses a static permittivity of 8.2. Of two sites it is on the one that is lowest at a charge of 0, by 0.01 eV in PBEsol. Its other charges were started only there, and on another site its levels may differ.", "Aligned by the mean electrostatic potential, HSE06's valence-band top lies 0.27 eV below r²SCAN+rVV10's, and its conduction-band bottom 0.06 eV above r²SCAN+rVV10's, whose gap is 2.59 eV with the supercell's settings. These values leave out spin–orbit coupling, which narrows the ground state's gap by 0.25 eV. Unless it is said below, a deep level stays put while those edges move, so its depth changes by that edge's shift.", "At a charge of 0, with four unpaired electrons and 95% of the atoms' spin on one Fe, it has 4 Te at 2.67 Å, where Mg had 4 Te at 2.78 Å. At a charge of −1, with three unpaired electrons and 99% of the atoms' spin on one Fe, it has 4 Te at 2.65 Å, where Mg had 4 Te at 2.78 Å. At a charge of +1, with five unpaired electrons and 85% of the atoms' spin on one Fe, it has 4 Te at 2.63 Å, where Mg had 4 Te at 2.78 Å.", "These energies put the crystal 14 meV per atom above its competing phases of other formulas, which is within the functional's error, so it is taken as level with them, which narrows the chemical potentials' range or fixes them.", "At a charge of −1 the defect can capture a hole from the valence-band top, which frees 2.16 eV. The atoms then move, by 1.6 amu^½ Å in mass-weighted distance, and give 0.15 eV to phonons, so the emission peaks at 2.01 eV. Of that relaxation, 0.09 eV is the correction for the cell's size, mostly for the ions' polarisation beyond it. The motion and its forces are only those within the cell. They relax too little within the cell for the phonons' energy to be told from noise, but by a classical estimate the band is 0.21 eV wide at half its height at 300 K. As it came, that energy is 26 meV, for a Huang–Rhys factor of 5.8, which is only for information. The two states' parabolas cross 6.7 eV up, which is the classical barrier to capture without light. Any error in HSE06's gap passes into these energies. This isn't the light of a transition within Fe's own d or f shells, which wasn't calculated. With so little relaxation the barrier can't be told from noise either. In our tests in GaN, this method's emission peaks were 0.15 to 0.9 eV too low.", "Where Fe has a partly filled d or f shell, its levels are less sure, since r²SCAN misplaces such a shell. At a charge of +2 a state with four unpaired electrons lay lowest in PBEsol, but had some of its charge in a band. So the one that was kept, with two unpaired electrons, may be an excited state, and that charge more stable than it seems.", "With the Fermi level at the valence-band top, the formation energy is 0.87 eV at a charge of +2. By these runs that charge is never stable, and in a larger cell the defect may not keep it.", "With the Fermi level less than 0.17 eV above the valence-band top, or less than 0.26 eV below the conduction-band bottom, its energy is below zero, so it would form until it had pushed the Fermi level back."]}, "run_times": {"this_property": ["Our DFT code, r²SCAN single point, 2 runs (12 atoms): 28 s (3×3×3 k-mesh) and 40 s (5×5×5 k-mesh) on 4 vCPUs.", "Our DFT code, r²SCAN single point with band energies, 3 runs (12 atoms): from 17 s (4×4×4 k-mesh, bands at 4 k-points) to 2.6 min (3×3×3 k-mesh, bands at 80 k-points) on 4 vCPUs, summing to 3.2 min.", "Our DFT code, HSE06 single point with band energies (12 atoms, 3×3×3 k-mesh, bands at 3 k-points): 75 s on 16 vCPUs (AMD EPYC).", "Our DFT code, r²SCAN DFPT Γ-point phonons, permittivity and Born charges with their ground state (12 atoms, 36 k-points, further k-points of its own for the field's response): 8.8 min on 4 vCPUs (Intel Xeon Platinum 8259CL).", "pydefect, finite-size charge corrections, 40 runs: 2 to 3 s each on 4 vCPUs, summing to 1.7 min.", "Its runs, timed or not, include those on the perfect crystal, and any on an element, but not those behind its hull of competing phases."]}}